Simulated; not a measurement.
{"formula": "TaV2Mo", "space_group": "P4/mmm", "property": "optical response and colour of a metal", "method": {"name": "r²SCAN", "program": "dft", "known_error": "In our tests on 21 metals, its reflectance near 633 nm missed the measured one by 4 percentage points in the median, but by 19 to 28 in copper, TiN and AuAl₂, and in an earlier test by 38 in VN."}, "notes": ["The spectrum is that of independent particles, without local fields or spin–orbit coupling. The free electrons' damping isn't calculated, but taken as 0.1 eV. The transitions between bands are smeared by 0.1 eV, and their lifetimes, which would smooth peaks and dips, are left out.", "A reflectance is a flat surface's at normal incidence, and the colour is that of its mirror reflection in daylight. They and ε are means over polarisations. The film is free-standing and has that mean ε, and the sunlight is AM1.5G. The sphere is far smaller than the wavelength, and a value for a range is a mean over photon energy.", "These are the figures of the magnetic order that is given, and can change much with that order. The plasma energy and colour can be far off if the moments are false.", "The lowest plasmon is taken as the first energy at which ε₁ rises through zero with an ε₂ under 2, or under 5 if that zero is sharp. The strongest peak of energy loss can lie far higher. Over 8 eV ε₁ often grazes zero, so the plasmon can be many eV wide, and another zero could have counted. Its energy hasn't been tested against measurement."], "caution": "The crystal's structure or ground state is in some doubt; see the notes after the results.", "values": {"unscreened_plasma_energy_of_free_electrons_eV": 6.03, "least_unscreened_plasma_energy_over_polarisations_eV": 5.06, "polarisation_of_plasmon_and_onset": "across c", "lowest_plasmon_eV": 11.08, "interband_onset_eV": null, "reflectance_percent": {"450 nm": 56, "550 nm": 58, "633 nm": 55, "650 nm": 55}, "permittivity_at_633_nm": {"ε1": 3.1, "ε2": 25}, "interband_ε2": {"0.5 eV": 79, "0.75 eV": 43, "1 eV": 30, "1.25 eV": 23, "1.5 eV": 24, "2 eV": 25, "3 eV": 21, "5 eV": 16}, "colour_CIELAB": {"L*": 80, "a*": -3, "b*": 1, "C*": 3}, "sunlight_absorbed_by_an_opaque_piece_percent": 35, "daylight_through_a_10_nm_film_percent": 16, "width_of_hyperbolic_range_eV": 0.0, "absorption_of_a_small_sphere_in_water_um2_per_um3": {"400 to 700 nm": 11, "700 to 1350 nm": 4.8}, "mean_interband_ε2_from_800_to_2500_nm": 35}, "structure": {"cell": {"a": 3.094, "c": 6.271}, "sites": [["Ta", "1a", 0, 0, 0], ["V", "2h", 0.5, 0.5, 0.2629], ["Mo", "1b", 0, 0, 0.5]], "relaxed_in": "r²SCAN", "starting_structure": "a calculated one from the Alexandria database"}, "ground_state": {"method": "r²SCAN", "program": "dft", "energy_above_hull_meV_per_atom": 110, "magnetic_order": "antiferromagnetic", "kind_of_order_is_decided_in_this_method": false}, "notes_on_the_results": {"notes": ["The free electrons' plasma energy is 6.03 eV (6.5 across c and 5.1 along c). The plasmon is given for light polarised across c, where the crystal conducts best. That polarisation's ε₁ first rises through zero at 1.84 eV, but with an ε₂ of 22 that is too damped to count as a plasmon. The lowest zero that is sharp, or has little loss, is the plasmon at 11.08 eV.", "For light polarised across c, the ε₂ of the transitions between bands is already over 1 at 0.3 eV, the lowest energy that is looked at, so no onset is given. A clear window, in which it stays under 1 just above the plasmon, is looked for only where the plasmon lies under 5 eV.", "At 633 nm, depending on the polarisation, it reflects 55% across c and 57% along c, a contrast of 3 points by the unrounded values.", "The absorption of a small sphere of it in water has no strong, clear peak between 0.5 and 5 eV, but rises to 29 μm² per μm³ by 5 eV. The sphere's plasmon needs ε₁ near −3.5 and a small ε₂.", "From 2.76 eV to 3.12 eV, ε₁ is negative for one polarisation and positive for another, and that is the widest of several such stretches. But to count as hyperbolic it has to be larger in size than ε₂ in both, and no such range is 0.05 eV wide. Within that stretch it comes nearest at 2.94 eV, where ε is 1.3 + 21i across c and −1.3 + 21i along c.", "The remaining notes are on the crystal's structure and ground state.", "The magnetic order is undecided, since the lowest states are too close to rank with confidence. DFT often gives a metal weak moments that the real one lacks, so this one's may not be real."]}, "run_times": {"this_property": ["r²SCAN single point with independent-particle optics (8 atoms, 1,944 k-points, 134 bands, k·p interpolation between the k-points, spin-polarised): 1.9 min on 16 vCPUs (Intel Xeon)."]}}